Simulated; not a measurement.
{"formula": "K2ScTe3O12", "space_group": "R-3m", "property": "Bader charges", "method": {"name": "r²SCAN, with Bader's analysis of the density", "program": "our DFT code", "known_error": "In our tests on over 100 crystals, our DFT code's and VASP's mean charges of an element differed by 0.01 e in the median, and by about 0.3 e at most, in perchlorates, where our DFT code's match a calculation with all the electrons."}, "notes": ["A Bader charge is not an oxidation state: in a salt it's usually smaller, and in an alloy it also counts how the atoms share the space.", "Our own script averages the atoms' charges, and gives any maximum of the density on a bond between two like atoms of a non-metal or metalloid to those atoms.", "Electrons between the atoms, as in an electride, count as an atom's unless the density has a maximum there.", "The values leave out spin–orbit coupling.", "The remaining notes are on the crystal's structure and ground state.", "Without a U, r²SCAN can turn an insulating oxide or halide with moments into a metal.", "r²SCAN can give a metal moments that are too large, or that the real one lacks, and can choose the wrong order."], "values": {"mean_charges_e": {"K": 0.92, "Sc": 2.16, "Te": 3.51, "O": -1.21}, "mean_basin_volumes_Å3": {"K": 23.5, "Sc": 8.2, "Te": 8.4, "O": 15.7}}, "structure": {"cell": {"a": 7.249, "c": 17.83}, "sites": [["K", "6c", 0, 0, 0.3691], ["Sc", "3a", 0, 0, 0], ["Te", "9d", 0.5, 0, 0.5], ["O", "18h", 0.1318, 0.8682, 0.187], ["O", "18h", 0.1379, 0.8621, 0.9357]], "relaxed_in": "r²SCAN", "starting_structure": "a calculated one from the Alexandria database"}, "ground_state": {"method": "r²SCAN", "program": "our DFT code", "energy_above_hull_meV_per_atom": 38, "magnetic_order": "ferromagnetic"}, "notes_on_the_results": {"notes": ["The remaining notes are on the crystal's structure and ground state.", "The ground state's Fermi level lies about 0.2 eV below a gap of about 2.4 eV, with 1 hole between them for every 18 atoms."]}, "run_times": {"this_property": ["Our DFT code, r²SCAN single point with Bader charges (18 atoms, 7×7×7 k-mesh, spin-polarised): 51 s on 16 vCPUs (Intel Xeon)."]}}